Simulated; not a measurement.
{"formula": "LuRh2", "space_group": "Fd-3m", "property": "relaxed structure and ground state", "method": {"name": "optB86b-vdW", "program": "VASP 6.6.1", "in_general": "The crystal is relaxed with density functional theory in VASP, a plane-wave PAW code, using optB86b-vdW, a nonlocal van der Waals functional, with spin. DFT starts from a learned potential's guess (PET-MAD or PET-OMat) where that lies near the starting structure, and from the starting structure too where the guess goes far. A few collinear magnetic orders are tried wherever a moment survives, and the relaxation keeps the starting symmetry unless such an order lowers it. All this is at 0 K, for perfectly ordered crystals, without zero-point energy, spin–orbit coupling or a Hubbard U. VASP gives the energies, forces and stresses, and our own optimiser moves the atoms and the cell, with the stress corrected for the finite cutoff."}, "structure": {"origin_choice": 2, "cell": {"a": 7.411}, "sites": [["Lu", "8a", 0.125, 0.125, 0.125], ["Rh", "16d", 0.5, 0.5, 0.5]], "relaxed_in": "optB86b-vdW", "starting_structure": "a measured one from the Crystallography Open Database", "before_relaxation": {"space_group": "Fd-3m", "origin_choice": 2, "cell": {"a": 7.416}, "sites": [["Lu", "8a", 0.125, 0.125, 0.125], ["Rh", "16d", 0.5, 0.5, 0.5]]}}, "values": {"volume_Å3_per_atom": 16.96, "density_g_per_cm3": 12.43, "formation_energy_eV_per_atom": -0.739, "band_gap_eV": 0.0, "magnetic_order": "none"}, "measured": ["Measured at an unlisted temperature: a = 7.416 Å (Transactions of the Metallurgical Society of AIME 236, 1509, 1966; COD 1537888). The relaxed volume is 0.2% smaller."], "notes_on_the_results": {"notes": ["Relaxed LuRh₂: space group Fd-3m, 6 atoms in the primitive cell, 16.96 Å³ per atom, 12.43 g/cm³", "Neighbours: Lu has 12 Rh at 3.07 Å and 4 Lu at 3.21 Å. Rh has 6 Rh at 2.62 Å and 6 Lu at 3.07 Å [icosahedron].", "Formation energy: −0.739 eV per atom, from hcp Lu (space group P6_3/mmc) and fcc Rh (space group Fm-3m).", "Magnetism: no moments. No lower state came from starting with parallel spins.", "Band gap (optB86b-vdW): none, so it is a metal. The density of states at the Fermi level, averaged over about 0.1 eV, is 0.54 per eV per atom."]}, "run_times": {"this_calculation": ["VASP, optB86b-vdW single point, 4 runs (6 atoms): from 32 s (4×4×4 k-mesh, spin-polarised, light settings) to 61 s (6×6×6 k-mesh, spin-polarised, light settings) on 16 vCPUs, summing to 3.1 min.", "The learned potential PET-OMat, finite-difference Hessian to precondition DFT's relaxation (6 atoms): 8 s on 4 vCPUs (Intel Xeon).", "VASP, optB86b-vdW relaxation (6 atoms, 6×6×6 k-mesh, 7 steps): 5.0 min on 16 vCPUs (Intel Xeon).", "VASP, optB86b-vdW single point with band energies (6 atoms, 432 k-points, bands at 45 k-points): 71 s on 16 vCPUs (Intel Xeon).", "Together these used 2.5 vCPU-hours."]}}